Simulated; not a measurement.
{"material": "amorphous Ca₀.₆Ga₀.₄O₁.₂ on monolayer MoS₂", "family": "amorphous insulators on monolayer channels", "design": {"channel": "MoS2", "host": "Ca", "guest": "Ga", "share": 0.4, "nitrogen": 0}, "what": "one cell of amorphous Ca₀.₆Ga₀.₄O₁.₂", "formula": "Ca33Ga22O66", "method": "Quenched from the melt with the learned potential PET-MAD, which also gave the vibrations, and relaxed with its cell in r²SCAN (our DFT code). The gap with vibrations is from one snapshot, so its difference from the gap at rest is noisy. A gap is at Γ. It passes over one filled level for every 20 anions, and up to as many empty ones that are spread over fewer than ten atoms. The optical permittivity is from r²SCAN in VASP.", "check_against_measurements": {"summary": "This method failed its check, against 20 barriers for holes by photoemission on MoS₂ and WS₂ of one or more layers. A change of insulator was 1.31 eV off (root mean square), where 0.5 was allowed and predicting no change gives 1.28. The values were 1.0 eV off, and the worst, one each of TiO₂ and ZnO, 2.5 eV. Three changes of channel on silica were 0.95 eV off, against 0.57. Six conduction edges by internal photoemission were from 0.4 eV too low to 1.4 eV too high. These figures are from before hydrogen was tethered to the anions in the melt. The channel's gap, which the barrier for electrons subtracts, is unchecked, as are the density, the permittivity and the bonds.", "properties": {}}, "caveats": ["By our own rule, a cell is partly crystallised if its cations' strongest Bragg peak is over half a perfect crystal's. Glassy ones have 0.15 to 0.4 of it, and some lie between.", "The hybrid's gaps of these glasses can miss those of real films by about 2 eV either way. Silica's is 9.9 eV against a measured 8.9 (Afanas'ev and Stesmans, 2000)."], "quench_ps": 13.8, "partly_crystallised": false, "density_g_cm3": 3.626, "optical_permittivity_zz": 3.143, "gap_ev": {"r2scan": 3.223, "hse06": 4.242, "dielectric_dependent_pbe0": 5.602, "dielectric_dependent_pbe0_with_vibrations": 5.498}, "cations": {"Ca": {"anions_around": 5.606, "median_bond_angstrom": 2.351}, "Ga": {"anions_around": 4.136, "median_bond_angstrom": 1.857}}, "largest_force_left_ev_angstrom": 0.026, "structure_from_learned_potential": {"lattice_angstrom": [[12.156, 0.0, 0.0], [0.0, 12.156, 0.0], [0.0, 0.0, 12.156]], "sites_fractional": [["Ga", 0.0624, 0.9834, 0.2328], ["Ca", 0.6019, 0.4529, 0.8304], ["Ga", 0.1793, 0.6893, 0.7468], ["Ca", 0.2344, 0.7761, 0.198], ["Ga", 0.7944, 0.9879, 0.7079], ["O", 0.2606, 0.4462, 0.5768], ["O", 0.0254, 0.1504, 0.6723], ["O", 0.792, 0.8658, 0.3424], ["Ga", 0.3377, 0.1742, 0.0809], ["Ca", 0.0215, 0.1152, 0.4837], ["O", 0.1988, 0.7202, 0.5991], ["Ca", 0.4898, 0.6777, 0.2982], ["O", 0.3328, 0.4897, 0.14], ["O", 0.6102, 0.5349, 0.2444], ["Ga", 0.2744, 0.0964, 0.8282], ["Ca", 0.9777, 0.5013, 0.2776], ["O", 0.6048, 0.7696, 0.0966], ["Ca", 0.3003, 0.6037, 0.9894], ["O", 0.9276, 0.1693, 0.9706], ["Ca", 0.7287, 0.6342, 0.1402], ["O", 0.2853, 0.3698, 0.3306], ["O", 0.316, 0.6362, 0.7984], ["O", 0.542, 0.0008, 0.9655], ["Ga", 0.3036, 0.34, 0.4784], ["O", 0.5972, 0.0562, 0.3709], ["O", 0.0586, 0.3663, 0.7002], ["Ga", 0.873, 0.0496, 0.0439], ["O", 0.5393, 0.767, 0.8538], ["Ga", 0.236, 0.5072, 0.2669], ["O", 0.1783, 0.2435, 0.5085], ["O", 0.9355, 0.7255, 0.4667], ["Ga", 0.5059, 0.7179, 0.9943], ["Ca", 0.4452, 0.9379, 0.1054], ["O", 0.829, 0.3738, 0.2314], ["O", 0.7081, 0.4789, 0.0346], ["O", 0.5667, 0.1116, 0.6912], ["O", 0.4857, 0.5949, 0.4647], ["O", 0.1221, 0.8203, 0.796], ["Ca", 0.2142, 0.8722, 0.951], ["Ga", 0.6556, 0.2139, 0.7598], ["O", 0.5693, 0.8183, 0.4346], ["Ga", 0.0681, 0.0092, 0.717], ["Ga", 0.4935, 0.9446, 0.3925], ["Ca", 0.5268, 0.9523, 0.7878], ["Ca", 0.5776, 0.1684, 0.0306], ["Ga", 0.8421, 0.2956, 0.3704], ["Ca", 0.0565, 0.5316, 0.9832], ["Ca", 0.9381, 0.7983, 0.845], ["Ga", 0.1411, 0.2463, 0.6567], ["O", 0.6927, 0.3398, 0.4047], ["O", 0.1193, 0.445, 0.1662], ["Ga", 0.6794, 0.4022, 0.2603], ["O", 0.8936, 0.9065, 0.9982], ["Ca", 0.0619, 0.4389, 0.5197], ["O", 0.3849, 0.0025, 0.4821], ["O", 0.1283, 0.5375, 0.3797], ["Ca", 0.9295, 0.5101, 0.737], ["Ca", 0.1013, 0.1109, 0.0235], ["O", 0.7062, 0.7113, 0.5495], ["O", 0.1242, 0.9693, 0.581], ["O", 0.8939, 0.6993, 0.6924], ["O", 0.7437, 0.9626, 0.5645], ["Ca", 0.7016, 0.7137, 0.7489], ["Ca", 0.2954, 0.8894, 0.6057], ["O", 0.7313, 0.0693, 0.0919], ["Ca", 0.6933, 0.9047, 0.9884], ["Ca", 0.2841, 0.6046, 0.4821], ["O", 0.4046, 0.2966, 0.0295], ["O", 0.8684, 0.4988, 0.5531], ["O", 0.885, 0.6544, 0.9829], ["O", 0.6658, 0.2676, 0.9016], ["Ga", 0.4525, 0.6833, 0.7581], ["O", 0.4095, 0.1094, 0.1955], ["Ga", 0.8483, 0.6445, 0.5574], ["O", 0.368, 0.78, 0.0361], ["Ca", 0.4035, 0.1419, 0.6144], ["Ca", 0.508, 0.2189, 0.3183], ["O", 0.9473, 0.0615, 0.1778], ["Ga", 0.2495, 0.3796, 0.0737], ["Ga", 0.9117, 0.7725, 0.3291], ["O", 0.3494, 0.0007, 0.7428], ["O", 0.7231, 0.8955, 0.8023], ["Ca", 0.9259, 0.2448, 0.8023], ["O", 0.6079, 0.2962, 0.1782], ["Ca", 0.2262, 0.4436, 0.7645], ["Ca", 0.8002, 0.3085, 0.0433], ["O", 0.0917, 0.5791, 0.7967], ["Ca", 0.6234, 0.4556, 0.5444], ["O", 0.6383, 0.3406, 0.6789], ["Ca", 0.9787, 0.7694, 0.0973], ["O", 0.2012, 0.2369, 0.1151], ["O", 0.3021, 0.0711, 0.9757], ["O", 0.0377, 0.8389, 0.273], ["O", 0.3086, 0.6431, 0.2971], ["Ca", 0.0321, 0.8079, 0.5966], ["O", 0.1684, 0.9528, 0.1263], ["O", 0.9134, 0.415, 0.9179], ["Ca", 0.686, 0.1393, 0.5303], ["O", 0.1307, 0.0425, 0.8508], ["O", 0.5554, 0.5946, 0.687], ["O", 0.7888, 0.1414, 0.7174], ["O", 0.2109, 0.4397, 0.944], ["Ga", 0.8123, 0.5287, 0.9392], ["O", 0.8896, 0.6628, 0.2287], ["O", 0.4027, 0.881, 0.282], ["O", 0.985, 0.3337, 0.3904], ["Ca", 0.2923, 0.0326, 0.3237], ["O", 0.4344, 0.2668, 0.4826], ["O", 0.1412, 0.7056, 0.0433], ["Ca", 0.1299, 0.275, 0.2875], ["O", 0.4568, 0.7885, 0.6428], ["Ga", 0.5418, 0.7007, 0.5507], ["O", 0.9364, 0.9359, 0.7171], ["Ca", 0.7679, 0.0416, 0.277], ["O", 0.7529, 0.5484, 0.8044], ["Ga", 0.7157, 0.8498, 0.472], ["Ca", 0.5094, 0.4419, 0.0948], ["O", 0.8379, 0.1509, 0.4121], ["O", 0.1191, 0.084, 0.3295], ["O", 0.2657, 0.2254, 0.7432], ["O", 0.4873, 0.5709, 0.9597]]}, "structure_after_r2scan": {"lattice_angstrom": [[12.135, 0.296, 0.246], [0.296, 12.013, 0.003], [0.246, 0.003, 12.303]], "sites_fractional": [["Ga", 0.0626, 0.9846, 0.231], ["Ca", 0.605, 0.4574, 0.8222], ["Ga", 0.1794, 0.6951, 0.747], ["Ca", 0.2268, 0.7673, 0.1871], ["Ga", 0.7913, 0.988, 0.7062], ["O", 0.2693, 0.4482, 0.5761], ["O", 0.0261, 0.1529, 0.6745], ["O", 0.7905, 0.8727, 0.34], ["Ga", 0.3371, 0.1637, 0.0783], ["Ca", 0.0191, 0.1204, 0.4869], ["O", 0.1988, 0.7237, 0.6003], ["Ca", 0.4833, 0.6832, 0.3009], ["O", 0.3341, 0.4893, 0.1357], ["O", 0.6038, 0.5363, 0.2449], ["Ga", 0.2715, 0.097, 0.8267], ["Ca", 0.9789, 0.4991, 0.2878], ["O", 0.6022, 0.766, 0.0874], ["Ca", 0.3018, 0.6003, 0.9826], ["O", 0.9231, 0.17, 0.9707], ["Ca", 0.7292, 0.6326, 0.1465], ["O", 0.3016, 0.3565, 0.3276], ["O", 0.3164, 0.643, 0.7976], ["O", 0.5416, 0.0029, 0.9702], ["Ga", 0.3072, 0.3383, 0.4775], ["O", 0.5944, 0.0625, 0.3719], ["O", 0.0645, 0.3703, 0.7025], ["Ga", 0.8727, 0.0482, 0.0422], ["O", 0.5353, 0.7647, 0.8504], ["Ga", 0.2422, 0.5025, 0.2657], ["O", 0.1877, 0.2426, 0.5121], ["O", 0.9355, 0.7359, 0.4648], ["Ga", 0.5073, 0.7113, 0.9896], ["Ca", 0.4491, 0.9265, 0.1077], ["O", 0.8289, 0.3752, 0.2382], ["O", 0.7099, 0.4814, 0.0403], ["O", 0.5629, 0.1109, 0.6977], ["O", 0.4761, 0.6024, 0.4666], ["O", 0.1217, 0.8309, 0.7964], ["Ca", 0.2148, 0.8737, 0.95], ["Ga", 0.648, 0.2136, 0.7629], ["O", 0.5743, 0.82, 0.4359], ["Ga", 0.0688, 0.0062, 0.7214], ["Ga", 0.4976, 0.948, 0.3909], ["Ca", 0.5248, 0.9539, 0.7945], ["Ca", 0.5796, 0.1693, 0.0326], ["Ga", 0.8423, 0.2981, 0.3759], ["Ca", 0.0559, 0.5284, 0.9831], ["Ca", 0.9371, 0.7963, 0.8422], ["Ga", 0.1429, 0.2423, 0.6601], ["O", 0.6908, 0.3471, 0.4125], ["O", 0.1243, 0.4447, 0.1709], ["Ga", 0.6754, 0.4019, 0.2692], ["O", 0.8945, 0.9044, 0.9946], ["Ca", 0.0685, 0.4288, 0.5206], ["O", 0.3812, 0.0091, 0.477], ["O", 0.1345, 0.524, 0.3813], ["Ca", 0.9376, 0.5158, 0.7377], ["Ca", 0.0982, 0.1176, 0.0249], ["O", 0.7104, 0.7118, 0.5482], ["O", 0.1253, 0.9702, 0.5817], ["O", 0.8941, 0.7037, 0.6891], ["O", 0.7433, 0.9641, 0.5656], ["Ca", 0.7006, 0.7155, 0.7429], ["Ca", 0.2979, 0.8911, 0.6027], ["O", 0.7298, 0.0666, 0.0941], ["Ca", 0.6965, 0.9032, 0.9878], ["Ca", 0.2791, 0.6061, 0.4791], ["O", 0.4073, 0.2891, 0.0378], ["O", 0.8993, 0.504, 0.5531], ["O", 0.8819, 0.6534, 0.9859], ["O", 0.665, 0.2712, 0.9013], ["Ga", 0.4521, 0.6876, 0.7532], ["O", 0.404, 0.1013, 0.1956], ["Ga", 0.8556, 0.6468, 0.5557], ["O", 0.3665, 0.7754, 0.0365], ["Ca", 0.4055, 0.1401, 0.6136], ["Ca", 0.4905, 0.2205, 0.3122], ["O", 0.9491, 0.0629, 0.1703], ["Ga", 0.2559, 0.377, 0.0721], ["Ga", 0.9124, 0.7752, 0.3269], ["O", 0.3487, 0.9984, 0.7391], ["O", 0.7226, 0.8949, 0.8027], ["Ca", 0.9159, 0.2449, 0.8042], ["O", 0.6106, 0.2953, 0.1858], ["Ca", 0.2265, 0.4411, 0.7625], ["Ca", 0.7999, 0.3099, 0.0498], ["O", 0.0926, 0.5866, 0.8009], ["Ca", 0.5579, 0.4313, 0.5408], ["O", 0.6213, 0.3374, 0.6792], ["Ca", 0.9724, 0.7663, 0.0952], ["O", 0.2003, 0.236, 0.1133], ["O", 0.2986, 0.0691, 0.9705], ["O", 0.0368, 0.8371, 0.264], ["O", 0.3047, 0.6417, 0.2962], ["Ca", 0.0295, 0.8135, 0.5922], ["O", 0.1783, 0.9539, 0.1299], ["O", 0.9171, 0.4139, 0.9184], ["Ca", 0.6811, 0.1471, 0.5302], ["O", 0.1277, 0.0495, 0.8509], ["O", 0.555, 0.5912, 0.6809], ["O", 0.785, 0.1429, 0.7165], ["O", 0.2177, 0.437, 0.9427], ["Ga", 0.8109, 0.5298, 0.9401], ["O", 0.8897, 0.6616, 0.2327], ["O", 0.4151, 0.8759, 0.2853], ["O", 0.987, 0.3253, 0.3944], ["Ca", 0.2879, 0.0192, 0.3208], ["O", 0.449, 0.2789, 0.4915], ["O", 0.1393, 0.7053, 0.0377], ["Ca", 0.1377, 0.2734, 0.2882], ["O", 0.4625, 0.7938, 0.6418], ["Ga", 0.5475, 0.6992, 0.5474], ["O", 0.9362, 0.9387, 0.718], ["Ca", 0.7668, 0.0507, 0.2775], ["O", 0.7564, 0.5514, 0.8068], ["Ga", 0.7177, 0.8526, 0.4727], ["Ca", 0.5157, 0.4414, 0.0943], ["O", 0.8369, 0.1513, 0.415], ["O", 0.1135, 0.0817, 0.3297], ["O", 0.2674, 0.227, 0.7427], ["O", 0.4902, 0.5644, 0.955]]}, "run_times": ["r²SCAN and HSE06 on the channel in our DFT code, 2 runs (3 to 12 atoms): 8 to 30 s each on 16 vCPUs (AMD EPYC, Intel Xeon).", "melt, quench and vibrations of the glass with PET-MAD, 6 runs (121 atoms): 2,902 to 3,726 s each on 4 vCPUs (AMD EPYC).", "r²SCAN relaxation of the glass in our DFT code, 6 runs (121 atoms): 150 to 550 s each on 16 vCPUs (AMD EPYC, Intel Xeon).", "levels of the glass in our DFT code, once with HSE06 and twice with dielectric-dependent PBE0, 6 runs (121 atoms): 398 to 678 s each on 16 vCPUs (AMD EPYC, Intel Xeon).", "melt and quench of the film with PET-MAD, 16 runs (144 atoms): 1,840 to 4,546 s each on 4 vCPUs (AMD EPYC).", "relaxation of the sheet on the film with PET-MAD and D3, 16 runs (180 atoms): 439 to 1,030 s each on 4 vCPUs (AMD EPYC).", "r²SCAN+rVV10 relaxation of the stack in our DFT code, 16 runs (180 atoms): 79 to 200 s each on 16 vCPUs (AMD EPYC, Intel Xeon)."]}